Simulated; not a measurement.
{"property": "XPS core-level shifts at a defect", "host": "α-quartz SiO₂", "formula": "SiO2", "space_group": "P3_221", "defect": "As on a site of Si next to F on a site of O", "symbol": "As_Si–F_O(0)", "charge": 0, "series": ["Core-level shifts of As in α-quartz SiO₂", "Core-level shifts of F in α-quartz SiO₂", "Core-level shifts of the host's atoms around a guest on a site of Si next to F on a site of O in α-quartz SiO₂"], "method": "Every value is calculated by DFT, and not measured, in the plane-wave PAW program VASP 6.6.1. The cell has 144 sites, on a lattice from r²SCAN in our DFT code, with one mean-value k-point, a cutoff of 410 eV and the PAW files As_GW, F, O and Si_GW. The start is the lowest state of this charge in an earlier search of many sites, shapes and spins, in r²SCAN and HSE06. Its relaxation is in the meta-GGA r²SCAN, as a closed shell. That state's bonds, charges and core levels are used to choose at most three atoms, within 5.5 Å of the defect. On that structure, r²SCAN, the screened hybrid HSE06 and the GGA PBEsol give each one's binding energy as the difference of two total energies (ΔSCF), without and with a whole core hole. Its electron leaves the cell, the valence electrons relax, and the atoms and the other core electrons are held. The hole has no spin, and there is no spin–orbit coupling. Such an energy holds a constant of the PAW file, so only its shift is given, from a reference in the same supercell. Our own code aligns each cell with the perfect one by its far atoms' core levels, and takes out the potential of a charged defect's images, as Kumagai and Oba's point charges (Phys. Rev. B 89, 195205) in the crystal's calculated static permittivity. Bader charges are from critic2, with the smooth valence density summed in the whole density's basins, so they can differ from all-electron ones. The warm-ups start from neutral atoms' density, which in a charged cell draws a harmless warning from VASP's mixer (BRMIX).", "definitions": "A positive shift is to a higher binding energy. It's that between two peaks of one sample, with one Fermi level, in the limit of few defects. A defect that moves the Fermi level also moves all the peaks together, which isn't counted. A charged defect's own potential is counted, with no screening by free carriers or by a nearby defect of the other sign. The initial-state part is from the Kohn–Sham core level in the ground state, and the screening part is the rest, which is negative where the electrons screen the hole better than at the reference. The final state is the one that an SCF with a closed shell reached, and there are no satellites, widths or intensities. Few atoms lie beside a dilute defect, so a shift doesn't show that its peak could be seen. A small v is a vacancy.", "lab_check": "This method missed its lab check, whose mark was a mean miss of 25%. On 36 shifts of a host's atom with one or two known bonds changed, r²SCAN's mean miss was 0.63 eV, or 56% of the measured shifts' mean size (59% in HSE06 and 52% in PBEsol). Of the 34 that were measured at 0.3 eV or more, it gave 33 the right sign and 1 almost no shift, but it gave the smaller shift of Si–H in silicon the wrong sign. All are lines of O, C, Si, Ge or As, so no metal's line was checked, and none was measured at a lone defect in a bulk crystal. They are of the same bond at a surface, at an interface or in a film, where its strain, screening and charge differ. Our shift was too large in 13 of the 14 where our defect was charged (mostly O–H), and too small in 15 of the 22 where it was neutral. On 6 shifts between two forms of a guest, mostly in heavily doped or implanted samples, r²SCAN's mean miss was 2.55 eV (89%), with every sign right. Most of that miss is from two shifts in SiO₂ between forms of opposite charge, which it made about 2.5 times too large.", "known_error": "In our tests in r²SCAN, a cell about twice as large moved 35 shifts at 16 charged defects by a mean 0.02 eV (1.5% of their mean size) and at most 0.08, and 12 shifts at 6 neutral ones by a mean 0.04 eV (6%) and at most 0.15, at a deep defect in silicon. A cutoff of 600 eV with harder PAW files for the light elements moved 20 shifts by a mean 0.01 eV (0.7%). Like atoms' core levels in the perfect cells differ by up to 0.04 eV, and mostly by under 0.01, so a shift of under 0.1 eV means little. Searching 61 defects again, with three times the random moves, found a lower state at 7 of their 183 stable charges (4%).", "notes": ["This PAW file for As freezes the shallow 3d shell that holds the hole, which can put its shifts off, above all beside O or F. "], "lines": [{"line": "As 3d", "atom": "As1", "which": "the defect's own As", "neighbours_in_r²SCAN": "3 O at 1.75 to 1.79 Å", "Bader_charge_in_r²SCAN_e": 1.79, "against": "the line of As_Si(+1) in the same crystal", "shift_eV": {"r²SCAN": -3.39, "HSE06": -3.38, "PBEsol": -3.15}, "agreement_between_methods": "The three methods agree on the sign. They span 0.24 eV, or 7% of their mean size.", "parts_in_r²SCAN_eV": {"initial_state": -3.84, "screening": 0.45}, "alignment_and_images_included_in_r²SCAN_eV": -0.76, "reference_sites_in_r²SCAN": [{"neighbours": "4 O at 1.68 Å", "Bader_charge_e": 2.83}]}, {"line": "F 1s", "atom": "F2", "which": "the defect's own F", "neighbours_in_r²SCAN": "1 Si at 1.58 Å", "Bader_charge_in_r²SCAN_e": -0.84, "against": "the line of F_O(+1) in the same crystal", "shift_eV": {"r²SCAN": -4.22, "HSE06": -4.24, "PBEsol": -4.08}, "agreement_between_methods": "The three methods agree on the sign. They span 0.16 eV, or 4% of their mean size.", "parts_in_r²SCAN_eV": {"initial_state": -4.42, "screening": 0.2}, "alignment_and_images_included_in_r²SCAN_eV": -0.75, "reference_sites_in_r²SCAN": [{"neighbours": "2 Si at 1.74 to 1.77 Å", "Bader_charge_e": -0.88}]}, {"line": "O 1s", "atom": "O6", "which": "the O whose bonds the defect changes most, or one of several such, which is on or near a site of its own, 1.7 Å from the nearest part of the defect", "neighbours_in_r²SCAN": "1 Si at 1.63 Å and 1 As at 1.79 Å", "Bader_charge_in_r²SCAN_e": -1.38, "against": "the line of O in the perfect crystal", "shift_eV": {"r²SCAN": -0.77, "HSE06": -0.76, "PBEsol": -0.75}, "agreement_between_methods": "The three methods agree on the sign. They span 0.02 eV, or 3% of their mean size.", "parts_in_r²SCAN_eV": {"initial_state": -0.07, "screening": -0.7}, "alignment_and_images_included_in_r²SCAN_eV": -0.02, "reference_sites_in_r²SCAN": [{"neighbours": "2 Si at 1.61 to 1.62 Å", "Bader_charge_e": -1.62}]}], "structure_in_r²SCAN": {"shape": "One As lies between the sites, with 3 O at 1.75 to 1.79 Å. One F lies 0.40 Å from a 2-fold site of O, with 1 Si at 1.58 Å. A 4-fold site of Si is empty, 1.37 Å from the As and 1.89 Å from the F. Those two atoms are 3.26 Å apart.", "largest_force_eV_per_Å": 0.02, "triplet_above_the_closed_shell_at_this_structure_and_k_point_eV": 5.33, "nearest_and_most_shifted_atoms": {"columns": "atom, x, y and z (Å from the defect's middle), Bader charge (e), and initial-state shift (eV; As 3d, F 1s, O 1s and Si 2p) from its own site in the perfect crystal, or for one of the defect's own atoms from its reference", "rows": ["As1 0.166 -1.393 0.640 +1.79 -3.84", "F2 -0.245 1.552 -0.688 -0.84 -4.42", "O3 -1.193 -0.330 0.907 -1.39 -0.12", "Si4 -1.341 1.906 -1.769 +3.24 +0.06", "O5 1.452 -0.169 0.882 -1.39 -0.21", "O6 0.145 -1.313 -1.149 -1.38 -0.07", "O7 -0.520 2.462 -3.041 -1.61 -0.02", "O8 -2.313 3.007 -1.105 -1.61 +0.02", "O9 -2.213 0.645 -2.250 -1.61 +0.04", "O10 2.032 -3.049 -0.709 -1.62 +0.08", "Si11 1.076 -2.432 -1.873 +3.22 -0.11", "Si12 2.592 -0.478 1.995 +3.22 -0.18", "O13 2.224 -1.887 2.717 -1.62 +0.00", "O14 -0.983 -4.235 0.745 -1.62 +0.09", "Si15 -2.504 -0.323 1.833 +3.23 -0.23", "O16 -0.925 4.351 0.721 -1.62 -0.03", "O17 0.191 -3.583 3.040 -1.62 +0.12", "O18 -0.443 2.437 2.499 -1.61 -0.13", "O19 -3.644 0.238 0.855 -1.61 -0.25", "Si20 -4.974 -0.163 0.066 +3.23 -0.17"]}, "references": {"As_Si(+1)": "One As lies on a 4-fold site of Si, with 4 O at 1.68 Å.", "F_O(+1)": "One F lies on a 2-fold site of O, with 2 Si at 1.74 to 1.77 Å."}, "primitive_cell_Å": ["4.9192 0.0000 0.0000", "-2.4596 4.2602 0.0000", "0.0000 0.0000 5.4160"], "supercell_matrix": [[-2, 1, 0], [-2, -3, 0], [2, 1, 2]], "nearest_image_Å": 13}, "run_times": ["r²SCAN relaxation in VASP, with core levels and a triplet's single point, 2 runs (144 atoms): 1,057 to 1,418 s each on 16 vCPUs (AMD EPYC).", "r²SCAN relaxation of the perfect cell in VASP, with core levels and Bader charges (144 atoms): 271 s on 16 vCPUs (Intel Xeon).", "r²SCAN relaxation in VASP, with core levels, a triplet's single point and Bader charges (144 atoms): 1,133 s on 16 vCPUs (AMD EPYC).", "r²SCAN single point in VASP, and its Bader charges in critic2, 4 runs (144 atoms): 191 to 231 s each on 16 vCPUs (AMD EPYC, Intel Xeon).", "r²SCAN single points without a core hole and with each, in VASP, from a semilocal warm-up, 4 runs (144 atoms): 193 to 653 s each on 16 vCPUs (AMD EPYC).", "HSE06 single point without a core hole, in VASP, from a semilocal warm-up, 4 runs (144 atoms): 596 to 706 s each on 16 vCPUs (AMD EPYC).", "HSE06 single point with a core hole, in VASP, from a semilocal warm-up, 6 runs (144 atoms): 665 to 1,044 s each on 16 vCPUs (AMD EPYC, Intel Xeon).", "PBEsol single points without a core hole and with each, in VASP, from a semilocal warm-up, 4 runs (144 atoms): 118 to 225 s each on 16 vCPUs (AMD EPYC, Intel Xeon).", "PBEsol single point without a core hole, in VASP, from a semilocal warm-up (144 atoms): 74 s on 16 vCPUs (Intel Xeon)."]}